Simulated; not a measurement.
{"formula": "NaAuPaTe3", "space_group": "P2_1/m", "property": "relaxed structure and formation energy", "method": {"name": "r²SCAN+rVV10", "program": "dft", "known_error": "On compounds of Pa to Cm in our tests, with or without rVV10, it missed over 50 measured formation enthalpies by 0.07 to 0.08 eV per atom and 147 volumes by 2.2% on average. Its competing phases and elements may have used any of our builds. Put on one zero, their energies agreed within 0.13 meV per atom in nine of ten, but about one magnetic run in fifty ended in another state."}, "notes": ["A learned potential took the relaxation's first steps, and DFT finished it. No distortion of lower symmetry was looked for, except any that an order of spins or orbitals brings, so the crystal may be unstable against one.", "The values with spin–orbit coupling rest on a further run, with no atom moved and the spins started along c. All the others leave it out. With Pa to Cm we haven't tested the coupling's effect on the formation energy against measurement, and it can differ much between functionals and between programs.", "The hull is built from a list of measured and predicted phases of these elements, in the same method. Most of those were relaxed by a learned potential and then loosely by DFT, which in a few left the potential's cell as it was.", "In our tests the cohesive energies of 22 transition metals missed by 0.4 eV per atom on average, and a compound carries its elements' errors in proportion.", "In our tests the cohesive energies of Th to Cm missed by up to 1 eV per atom.", "A label such as Te1 counts that element's sites, in the structure's order.", "The formation energy is relative to bcc Na, fcc Au, tetragonal Pa and trigonal Te.", "Our list of phases has no other structure of this formula, so none was compared.", "Few compounds of Pa have been made, so a missing competing phase is likelier than usual.", "A partly filled 5f shell has several states in r²SCAN, and a calculation can end in one that is up to 0.1 eV per atom above the lowest, with another gap and another ranking of the magnetic orders.", "The moments on protactinium are the spins alone, without the orbital moment, which opposes the spin and is usually as large or larger. The real moments on protactinium, and their order, may be quite different, or they may vanish.", "Protactinium has no stable isotope, so this crystal is radioactive.", "Its gap is called direct or indirect in the zone of the magnetic cell, which is twice as large as the crystal's primitive cell and folds its bands.", "Its band edges weren't searched for again with spin–orbit coupling, so its gap with that may be too wide. Its two gaps alone don't show whether spin–orbit coupling has inverted the bands.", "Without spin–orbit coupling, a narrow gap in r²SCAN+rVV10 of a compound of Sb, Te, Hg or Tl can be too wide as well as too narrow.", "With spin–orbit coupling a gap in r²SCAN+rVV10 is usually too narrow, unless the bands are inverted, so it needn't be nearer the real one than the gap without.", "r²SCAN+rVV10 can choose the wrong magnetic order, or give one to a crystal that really has none."], "caution": "Some of these results are doubtful; see the notes after them.", "structure": {"cell": {"a": 8.424, "b": 4.361, "c": 10.355, "beta": 105.64}, "sites": [["Na", "2e", 0.2274, 0.25, 0.2884], ["Au", "2e", 0.1012, 0.25, 0.5893], ["Pa", "2e", 0.6896, 0.25, 0.1753], ["Te", "2e", 0.062, 0.25, 0.8465], ["Te", "2e", 0.5835, 0.25, 0.8574], ["Te", "2e", 0.722, 0.25, 0.4731]], "relaxed_in": "r²SCAN+rVV10", "before_relaxation": {"source": "a calculated one from the Alexandria database", "space_group": "P2_1/m", "cell": {"a": 8.537, "b": 4.328, "c": 10.544, "beta": 107.24}, "sites": [["Na", "2e", 0.2292, 0.25, 0.2889], ["Au", "2e", 0.0985, 0.25, 0.5957], ["Pa", "2e", 0.6849, 0.25, 0.1711], ["Te", "2e", 0.0673, 0.25, 0.8501], ["Te", "2e", 0.5851, 0.25, 0.8601], ["Te", "2e", 0.7219, 0.25, 0.4661]]}}, "values": {"formation_energy_eV_per_atom": -0.834, "energy_above_hull_meV_per_atom": 42, "cohesive_energy_eV_per_atom": 4.05, "band_gap_eV": 0.47, "gap_is_direct": true, "least_direct_gap_eV": 0.47, "density_g_per_cm3": 7.56, "volume_Å3_per_atom": 30.53, "magnetic_order": "antiferromagnetic", "kind_of_order_is_decided_in_this_method": true, "net_moment_μB_per_formula_unit": 0.0, "formation_energy_with_spin_orbit_eV_per_atom": -0.826, "band_gap_with_spin_orbit_eV": 0.31, "dimensions_of_bonding": 3, "is_polar": false, "nearest_neighbours_Å": {"Au–Te": 2.77, "Pa–Te": 3.02, "Na–Te": 3.24}, "neighbours": {"Na": "6 Te (2 at 3.24, 2 at 3.29 and 2 at 3.30 Å) and 1 Au at 3.55 Å [NaTe₆ trigonal prism]", "Au": "4 Te (1 at 2.77, 2 at 2.81 and 1 at 3.09 Å), 2 Au at 3.06 Å, 2 Pa at 3.39 Å and 1 Na at 3.55 Å", "Pa": "6 Te at 3.02 to 3.17 Å and 2 Au at 3.39 Å [PaTe₆ octahedron, angles 84 to 101°]", "Te1": "1 Au at 2.77 Å, 2 Pa at 3.07 Å and 2 Na at 3.29 Å", "Te2": "3 Pa (2 at 3.12 and 1 at 3.17 Å) and 2 Na at 3.30 Å", "Te3": "3 Au (2 at 2.81 and 1 at 3.09 Å), 1 Pa at 3.02 Å and 2 Na at 3.24 Å"}, "lowest_mixture_of_other_formulas": [{"formula": "Na2PaTe3", "space_group": "C2/m", "share_of_atoms": 0.5, "formation_energy_eV_per_atom": -1.164, "structure_is_from": "Alexandria"}, {"formula": "PaTe3", "space_group": "P2_1/m", "share_of_atoms": 0.333, "formation_energy_eV_per_atom": -0.881, "structure_is_by_analogy": true}, {"formula": "Au", "share_of_atoms": 0.167}], "energy_above_that_mixture_meV_per_atom": 42}, "notes_on_the_results": {"notes": ["Through its 6 Te, Na shares faces with 2 Na, edges with 3 Au and 2 Pa, and corners with 2 Au and 8 Pa. Through its 4 Te, Au shares edges with 3 Na, 2 Au and 2 Pa, and corners with 2 Na, 2 Au (Au–Te–Au 102°) and 1 Pa. Through its 6 Te, Pa shares edges with 2 Na, 2 Au and 4 Pa, and corners with 8 Na and 1 Au.", "Against the structure on which the magnetic orders were first compared, the lowest one's relaxation strains the crystal by up to 2.1% and shifts atoms by up to 0.09 Å."]}, "run_times": {"relaxation_and_ground_state": ["The learned potential PET-MAD, first guess at the structure, which DFT may not use (12 atoms): 21 s on 4 vCPUs (AMD EPYC).", "r²SCAN+rVV10 single point (12 atoms, 30 k-points, spin-polarised): 44 s on 4 vCPUs (Intel Xeon).", "r²SCAN+rVV10 single point, 14 runs: from 18 s (12 atoms, 120 k-points, light settings) to 2.5 min (24 atoms, 72 k-points, spin-polarised) on 16 vCPUs (Intel Xeon), summing to 13 min.", "r²SCAN+rVV10 relaxation, 2 runs (spin-polarised): 24 s (12 atoms, 120 k-points, 7 steps) and 2.3 min (24 atoms, 24 k-points, 8 steps) on 16 vCPUs.", "r²SCAN+rVV10 single point with band energies, 3 runs (24 atoms, spin-polarised): from 18 s (18 k-points, bands at 11 k-points) to 4.5 min (72 k-points, bands at 112 k-points) on 16 vCPUs, summing to 8.6 min.", "r²SCAN+rVV10+SOC single point with band energies (24 atoms, 18 k-points, bands at 11 k-points): 5.7 min on 16 vCPUs (Intel Xeon).", "Together these used 8.1 vCPU-hours."]}}